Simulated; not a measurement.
{"layers_of": "Si", "formula": "Si", "series": "Only the coverage changes.", "face": "hexagonal MoSi₂(10-11)", "about": "Part of a network of reactions for the thermal atomic layer deposition of MoSi2 on itself. The slab was cut from the crystal at rev-vdW-DF2's lattice (a = 4.612, c = 6.600 Å), and is 6.8 Å thick, with its lowest 45% of atoms held and Si outermost. In rev-vdW-DF2 it had the lowest surface energy, by only 0.7%, of 24 endings of 6 low-index faces that aren't polar, each in its smallest cell, at chemical potentials midway between those of the film's equilibria with its two neighbouring solids. In rev-vdW-DF2's tests of this slab with Cl, CO and an adatom, a finer k-mesh than the energies' moved an energy of adsorption by up to 0.02 eV (1.5%), a wider cell (where the site was the same) by 0.02 eV (1.3%), and more held layers by 0.03 eV (2.0%), where the percentages are of those energies' mean size. The solid MoSi2 of a cycle's reactions is the usual form, against which this one's static energy is +0.028 eV an atom in rev-vdW-DF2. The film is taken to be this form of the crystal, though it may grow in another, or be amorphous.", "method": "Plane-wave PAW DFT in our DFT code. rev-vdW-DF2 made the structures and vibrations, from starts that learned potentials proposed, and r²SCAN+rVV10, optB88-vdW and RPBE are single points on those structures. optB88-vdW is close kin to rev-vdW-DF2, so their agreement shows little. RPBE has no dispersion, so it binds large fragments too weakly, to the slab and to each other. A star marks what is adsorbed. Energies are electronic, with no zero-point energy unless they say so. PET-MAD ran with D3 dispersion. The slab is Mo18Si42, with its lowest 27 atoms held, in a cell of 1.07 nm² by 22.5 Å, with a dipole correction. Its k-mesh is 2×2 shifted for structures and 3×3 for energies, which are extrapolated from a Gaussian smearing of 0.2 eV. Each energy had a search for lower electronic states. rev-vdW-DF2's also tested for a magnet, and the other methods have spin only where it found one. Each layer is the lowest that was found with every copy whole and touching the slab, and with no atom of the slab over about 1.8 Å from its site. It has to repeat with the cell, so an order that doesn't fit is missed. Copies may not come within bonding distance, of about 1.25 single bonds, except by metal, Si or B atoms, or as bare P. Nothing here tests a layer against breaking up, or against a compound of the film.", "known_errors": ["Against 9 binding energies of H, O and small molecules on Ru, Rh and Ir, derived from measurements, the mean absolute error was 0.33 eV (29% of the mean size) in rev-vdW-DF2, 0.49 (43%) in r²SCAN+rVV10, 0.33 (29%) in optB88-vdW and 0.29 (25%) in RPBE. In rev-vdW-DF2, all of them were too strong. RPBE's error is mostly that of NH₃ and two alkanes, which it binds too weakly or not at all. In rev-vdW-DF2, 7 differences between them of over 0.2 eV (0.61 on average) were 25% off, and 100% had the right sign. So rev-vdW-DF2 missed our pass mark (0.2 eV and 25%, with differences under 50% off and 85% right in sign). Trends between faces are barely tested. No measured case had a halogen, a precursor or a large ligand, or was on Mo or a compound.", "Against the 7 densest layers seen in vacuum on Ru and Rh, the mean absolute error was 0.10 of a layer (17% of the mean size) in rev-vdW-DF2, 0.14 (23%) in r²SCAN+rVV10, 0.10 (17%) in optB88-vdW and 0.08 (14%) in RPBE. Ours end where one more molecule binds by under 30 kT, partly at assumed temperatures, and Cl's and Br's were 56% and 31% too dense in rev-vdW-DF2, though slow sticking may limit the measured ones. Against 2 measured falls of binding with coverage on Ru, the mean absolute error was 0.18 eV (41% of the mean size) in rev-vdW-DF2, 0.15 (34%) in r²SCAN+rVV10, 0.18 (40%) in optB88-vdW and 0.07 (16%) in RPBE. So rev-vdW-DF2 met our pass mark (20% in the layers, and 0.2 eV and 50% in the falls). No measured case was of a large ligand, or on Mo or a compound.", "For 42 random fragments and faces, a search twice as long from another seed differed by 0.010 eV a copy on average over 216 counts (4% of their mean change with coverage), and 0.24 at worst, where no atom of the slab had moved by over 0.8 Å. Where one had, it was 0.037 eV a copy on average over 69 counts (11% of their mean change with coverage), and 0.23 at worst.", "In 54 random cases with no spin in the narrower cells, VASP's r²SCAN+rVV10 gave the changes in a copy's mean energy with coverage within 0.011 eV of this program's on average (2.4% of their mean size), and 0.05 eV at worst."], "search": "At each count the learned potential PET-MAD began 64 to 112 relaxations, of ordered and random arrangements and of changes to the lowest. Another learned potential also ranked the lowest, with short anneals. DFT relaxed up to 4 of each count, and a lower one may exist.", "reaction": "SiH4(g) → Si* + 2 H2(g)", "how_to_read": "A further copy's energy is the mean for those added since the row before. Structures have z from the clean slab's highest atom. Only the last listed copy vibrates, with everything else still, and it needn't be a typical one.", "clean_face_in_rev-vdW-DF2": {"sides_Å": [[10.36, 0.0], [-1.12, 10.3]], "repeats_of_its_smallest_cell": 3, "work_function_eV": 5.07, "highest_atoms_Å": "Si 7.35 4.27 -2.24; Si 4.27 0.84 -2.24; Si 0.07 7.71 -2.24; Mo 5.42 5.99 -2.35; Mo 2.34 2.56 -2.35; Mo 8.50 9.43 -2.35; Mo 9.78 3.63 -1.65; Mo 6.70 0.19 -1.65; Mo 2.50 7.06 -1.65; Mo 5.26 3.06 -1.21; Mo 1.06 9.92 -1.21; Mo 8.34 6.49 -1.21; Si 0.32 1.28 -1.00; Si 6.47 8.15 -1.00; Si 3.40 4.71 -1.00; Si 7.66 2.41 -0.60; Si 3.46 9.27 -0.60; Si 0.38 5.84 -0.60; Si 1.50 3.45 0.00; Si 8.78 0.02 0.00; Si 4.57 6.89 0.00; Si 6.31 5.17 0.00; Si 3.23 1.74 0.00; Si 9.38 8.61 0.00"}, "layers": [{"copies": 1, "per_nm²": 0.9, "each_further_copy_eV": {"rev-vdW-DF2": -0.61, "r²SCAN+rVV10": -0.62, "optB88-vdW": -0.45, "RPBE": -0.4, "range": "0.22 eV, 42% of their mean size (0.17 eV without RPBE)", "signs": "agree"}, "in_rev-vdW-DF2": {"copies_by_their_bonds": {"Si to 1 Mo and 4 Si": 1}, "bonds_to_the_slab_Å": {"Si–Mo": "2.88", "Si–Si": "2.40 to 2.59"}, "mean_bader_charge_e": -0.01, "work_function_eV": 5.06, "largest_move_of_a_slab_atom_Å": 0.2, "the_last_copy's_wavenumbers_cm-1": "182 236 283", "structure_Å": "Si 2.28 5.77 0.82"}}, {"copies": 4, "per_nm²": 3.7, "each_further_copy_eV": {"rev-vdW-DF2": -0.45, "r²SCAN+rVV10": -0.39, "optB88-vdW": -0.28, "RPBE": -0.21, "range": "0.24 eV, 72% of their mean size (0.17 eV without RPBE)", "signs": "agree"}, "mean_of_all_copies_eV": {"rev-vdW-DF2": -0.49, "r²SCAN+rVV10": -0.45, "optB88-vdW": -0.32, "RPBE": -0.26}, "in_rev-vdW-DF2": {"copies_by_their_bonds": {"Si to 1 Mo and 4 Si": 3, "Si to 2 Mo and 2 Si": 1}, "bonds_to_the_slab_Å": {"Si–Mo": "2.49 to 2.95", "Si–Si": "2.41 to 2.88"}, "to_the_nearest_other_copy_Å": "2.46 to 4.61", "contacts_of_bonding_length_between_copies": {"Si–Si": 1}, "mean_bader_charge_e": 0.03, "work_function_eV": 5.0, "largest_move_of_a_slab_atom_Å": 0.22, "the_last_copy_is_bonded": "Si to 1 Mo and 4 Si", "the_last_copy's_wavenumbers_cm-1": "157 189 239", "structure_Å": "Si 5.35 9.18 0.89; Si 2.32 5.71 0.92; Si 8.66 4.81 0.65; Si 9.52 2.53 1.00"}}, {"copies": 6, "per_nm²": 5.6, "each_further_copy_eV": {"rev-vdW-DF2": -0.06, "r²SCAN+rVV10": -0.01, "optB88-vdW": 0.13, "RPBE": 0.15, "range": "0.21 eV, of values near zero (0.19 eV without RPBE)", "signs": "differ"}, "mean_of_all_copies_eV": {"rev-vdW-DF2": -0.35, "r²SCAN+rVV10": -0.3, "optB88-vdW": -0.17, "RPBE": -0.12}, "in_rev-vdW-DF2": {"copies_by_their_bonds": {"Si to 1 Mo and 4 Si": 3, "Si to 1 Mo and 3 Si": 1, "Si to 1 Mo and 2 Si": 1, "Si to 2 Mo and 3 Si": 1}, "bonds_to_the_slab_Å": {"Si–Mo": "2.62 to 2.96", "Si–Si": "2.43 to 2.92"}, "to_the_nearest_other_copy_Å": "2.43 to 3.55", "contacts_of_bonding_length_between_copies": {"Si–Si": 4}, "mean_bader_charge_e": 0.02, "work_function_eV": 4.85, "largest_move_of_a_slab_atom_Å": 0.23, "the_last_copy_is_bonded": "Si to 2 Mo and 3 Si", "the_last_copy's_wavenumbers_cm-1": "204 236 276", "structure_Å": "Si 5.31 9.12 0.97; Si 3.97 3.69 1.09; Si 2.34 5.68 0.94; Si 9.66 2.29 0.90; Si 6.33 3.36 1.52; Si 5.59 1.20 0.64"}}, {"copies": 8, "per_nm²": 7.5, "each_further_copy_eV": {"rev-vdW-DF2": -0.05, "r²SCAN+rVV10": 0.14, "optB88-vdW": 0.0, "RPBE": 0.3, "range": "0.35 eV, 286% of their mean size (0.19 eV without RPBE)", "signs": "differ"}, "mean_of_all_copies_eV": {"rev-vdW-DF2": -0.27, "r²SCAN+rVV10": -0.19, "optB88-vdW": -0.13, "RPBE": -0.02}, "in_rev-vdW-DF2": {"copies_by_their_bonds": {"Si to 1 Mo and 1 Si": 4, "Si to 1 Mo and 2 Si": 2, "Si to 1 Mo and 4 Si": 1, "Si to 3 Si": 1}, "bonds_to_the_slab_Å": {"Si–Mo": "2.58 to 2.92", "Si–Si": "2.36 to 2.63"}, "to_the_nearest_other_copy_Å": "2.34 to 4.23", "contacts_of_bonding_length_between_copies": {"Si–Si": 6}, "mean_bader_charge_e": 0.05, "work_function_eV": 4.85, "largest_move_of_a_slab_atom_Å": 0.34, "the_last_copy_is_bonded": "Si to 1 Mo and 1 Si", "the_last_copy's_wavenumbers_cm-1": "174 284 364", "structure_Å": "Si 9.29 2.97 1.09; Si 2.28 5.72 0.89; Si 2.11 10.01 1.32; Si 5.74 0.29 0.84; Si 5.99 8.64 1.16; Si 4.90 2.44 1.47; Si 8.09 7.48 1.48; Si 8.24 5.18 1.04"}}, {"copies": 10, "per_nm²": 9.4, "each_further_copy_eV": {"rev-vdW-DF2": -0.15, "r²SCAN+rVV10": -0.14, "optB88-vdW": 0.1, "RPBE": -0.04, "range": "0.25 eV, 233% of their mean size (0.25 eV without RPBE)", "signs": "differ"}, "mean_of_all_copies_eV": {"rev-vdW-DF2": -0.25, "r²SCAN+rVV10": -0.18, "optB88-vdW": -0.08, "RPBE": -0.02}, "in_rev-vdW-DF2": {"copies_by_their_bonds": {"Si to 1 Mo and 2 Si": 4, "Si to 2 Si": 2, "Si to 2 Mo and 3 Si": 2, "Si to 1 Mo and 3 Si": 1, "Si to 2 Mo and 4 Si": 1}, "bonds_to_the_slab_Å": {"Si–Mo": "2.54 to 2.93", "Si–Si": "2.34 to 2.92"}, "to_the_nearest_other_copy_Å": "2.40 to 2.50", "contacts_of_bonding_length_between_copies": {"Si–Si": 11}, "mean_bader_charge_e": 0.05, "work_function_eV": 4.85, "largest_move_of_a_slab_atom_Å": 0.25, "the_last_copy_is_bonded": "Si to 2 Mo and 4 Si", "the_last_copy's_wavenumbers_cm-1": "184 267 333", "structure_Å": "Si 8.38 9.70 2.08; Si 2.01 2.63 2.08; Si 7.63 7.40 1.45; Si 6.67 3.24 1.39; Si 9.79 6.35 1.42; Si 2.41 9.85 1.44; Si 0.14 10.78 1.29; Si 1.53 7.74 0.64; Si 5.61 1.14 0.62; Si 8.86 4.32 0.54"}}, {"copies": 12, "per_nm²": 11.2, "each_further_copy_eV": {"rev-vdW-DF2": -0.13, "r²SCAN+rVV10": -0.04, "optB88-vdW": 0.06, "RPBE": 0.1, "range": "0.23 eV, of values near zero (0.19 eV without RPBE)", "signs": "differ"}, "mean_of_all_copies_eV": {"rev-vdW-DF2": -0.23, "r²SCAN+rVV10": -0.16, "optB88-vdW": -0.06, "RPBE": 0.0}, "in_rev-vdW-DF2": {"copies_by_their_bonds": {"Si to 2 Si": 3, "Si to 1 Mo and 2 Si": 3, "Si to 1 Mo and 3 Si": 3, "Si to 2 Mo and 3 Si": 3}, "bonds_to_the_slab_Å": {"Si–Mo": "2.60 to 2.85", "Si–Si": "2.34 to 2.81"}, "to_the_nearest_other_copy_Å": "2.40 to 2.50", "contacts_of_bonding_length_between_copies": {"Si–Si": 15}, "mean_bader_charge_e": 0.05, "work_function_eV": 4.74, "largest_move_of_a_slab_atom_Å": 0.21, "the_last_copy_is_bonded": "Si to 2 Mo and 3 Si", "the_last_copy's_wavenumbers_cm-1": "189 225 314", "structure_Å": "Si 8.35 9.62 2.07; Si 2.19 2.76 2.07; Si 5.27 6.19 2.07; Si 6.65 2.95 1.43; Si 9.72 6.38 1.43; Si 2.44 9.82 1.43; Si 0.21 10.82 1.38; Si 4.41 3.95 1.38; Si 7.49 7.38 1.38; Si 1.50 7.77 0.61; Si 5.70 0.90 0.61; Si 8.78 4.33 0.61"}}, {"copies": 14, "per_nm²": 13.1, "each_further_copy_eV": {"rev-vdW-DF2": 0.46, "r²SCAN+rVV10": 0.54, "optB88-vdW": 0.75, "RPBE": 0.74, "range": "0.29 eV, 47% of their mean size (0.29 eV without RPBE)", "signs": "agree"}, "mean_of_all_copies_eV": {"rev-vdW-DF2": -0.13, "r²SCAN+rVV10": -0.06, "optB88-vdW": 0.06, "RPBE": 0.1}, "in_rev-vdW-DF2": {"copies_by_their_bonds": {"Si to 2 Si": 3, "Si to 1 Mo and 2 Si": 3, "Si to 1 Mo and 3 Si": 3, "Si to 2 Mo and 3 Si": 3, "Si to 1 Mo and 4 Si": 2}, "bonds_to_the_slab_Å": {"Si–Mo": "2.60 to 3.12", "Si–Si": "2.35 to 2.88"}, "to_the_nearest_other_copy_Å": "2.39 to 2.53", "contacts_of_bonding_length_between_copies": {"Si–Si": 19}, "mean_bader_charge_e": 0.04, "work_function_eV": 4.64, "largest_move_of_a_slab_atom_Å": 0.23, "the_last_copy_is_bonded": "Si to 1 Mo and 4 Si", "the_last_copy's_wavenumbers_cm-1": "172 192 266", "structure_Å": "Si 8.31 9.56 2.08; Si 2.28 2.70 2.08; Si 5.36 6.20 2.07; Si 6.67 2.92 1.45; Si -0.68 6.40 1.45; Si 2.57 9.76 1.49; Si 1.43 0.42 1.40; Si 4.47 3.91 1.41; Si 7.48 7.35 1.33; Si 1.45 7.77 0.71; Si 5.73 0.89 0.61; Si 8.78 4.30 0.72; Si 9.84 2.04 1.04; Si 2.56 5.55 1.01"}}, {"copies": 16, "per_nm²": 15.0, "each_further_copy_eV": {"rev-vdW-DF2": 0.18, "r²SCAN+rVV10": 0.35, "optB88-vdW": 0.15, "RPBE": 0.56, "range": "0.41 eV, 132% of their mean size (0.20 eV without RPBE)", "signs": "agree"}, "mean_of_all_copies_eV": {"rev-vdW-DF2": -0.09, "r²SCAN+rVV10": -0.01, "optB88-vdW": 0.07, "RPBE": 0.16}, "in_rev-vdW-DF2": {"copies_by_their_bonds": {"Si to 1 Si": 4, "Si to 1 Mo and 2 Si": 3, "Si to 2 Mo and 3 Si": 2, "Si to 1 Mo and 3 Si": 2, "Si to 2 Si": 2, "no bond to the slab": 1, "Si to 3 Si": 1, "Si to 1 Mo and 1 Si": 1}, "bonds_to_the_slab_Å": {"Si–Mo": "2.60 to 3.01", "Si–Si": "2.32 to 2.92"}, "to_the_nearest_other_copy_Å": "2.34 to 2.49", "contacts_of_bonding_length_between_copies": {"Si–Si": 23}, "mean_bader_charge_e": 0.03, "work_function_eV": 4.59, "largest_move_of_a_slab_atom_Å": 0.24, "the_last_copy_is_bonded": "Si to 1 Si", "the_last_copy's_wavenumbers_cm-1": "174 302 335", "structure_Å": "Si 10.30 7.50 2.74; Si 1.46 8.14 0.89; Si 2.74 6.04 0.99; Si 8.06 11.22 2.11; Si 1.08 1.01 1.51; Si 5.16 5.97 2.08; Si 8.98 4.50 0.61; Si 5.85 2.11 1.32; Si 2.13 10.33 1.65; Si 1.89 3.21 2.15; Si 4.20 3.78 1.37; Si 6.13 -0.19 0.95; Si 8.19 7.20 1.48; Si 6.88 9.16 2.08; Si 0.56 5.33 1.87; Si 7.92 2.93 2.05"}}, {"copies": 18, "per_nm²": 16.9, "each_further_copy_eV": {"rev-vdW-DF2": 0.21, "r²SCAN+rVV10": 0.41, "optB88-vdW": 0.39, "RPBE": 0.39, "range": "0.20 eV, 57% of their mean size (0.20 eV without RPBE)", "signs": "agree"}, "mean_of_all_copies_eV": {"rev-vdW-DF2": -0.06, "r²SCAN+rVV10": 0.04, "optB88-vdW": 0.1, "RPBE": 0.19}, "in_rev-vdW-DF2": {"copies_by_their_bonds": {"Si to 1 Si": 9, "Si to 1 Mo and 2 Si": 3, "Si to 2 Mo and 4 Si": 2, "no bond to the slab": 1, "Si to 1 Mo and 1 Si": 1, "Si to 1 Mo and 3 Si": 1, "Si to 3 Si": 1}, "bonds_to_the_slab_Å": {"Si–Mo": "2.56 to 3.09", "Si–Si": "2.41 to 2.92"}, "to_the_nearest_other_copy_Å": "2.36 to 2.52", "contacts_of_bonding_length_between_copies": {"Si–Si": 33}, "mean_bader_charge_e": 0.01, "work_function_eV": 4.63, "largest_move_of_a_slab_atom_Å": 0.3, "the_last_copy_is_bonded": "Si to 2 Mo and 4 Si", "the_last_copy's_wavenumbers_cm-1": "188 229 314", "structure_Å": "Si 2.18 4.25 2.15; Si 9.08 0.87 2.25; Si 5.57 10.13 2.69; Si 7.74 2.84 1.80; Si 3.26 10.05 1.94; Si 0.31 5.72 2.01; Si 4.71 3.43 1.24; Si 0.89 9.08 1.46; Si 7.88 6.80 1.47; Si 9.66 7.76 2.85; Si 6.52 4.90 2.41; Si 3.12 1.92 2.33; Si 4.06 5.74 2.24; Si 11.43 1.00 1.34; Si 6.07 8.30 1.27; Si 2.09 7.01 0.98; Si 9.07 4.52 0.63; Si 5.98 1.17 0.62"}}], "denser_layers": "With 19 copies PET-MAD's relaxations left no such layer: a copy rose out of contact with the slab (32 starts). DFT didn't try that count. So the last row is where the search ended, and a real layer may saturate before or after it.", "unevenness": "In rev-vdW-DF2 these counts lie above patches of a thinner and a denser layer: 14 (0.36 eV a cell). Either the copies gather into islands, or the cell or the search missed a lower arrangement.", "lower_structures": ["In rev-vdW-DF2, with 18 in the cell, a start in which a copy rose out of contact with the slab ended 0.14 eV a cell lower, so that layer is at best metastable."], "whether_the_methods_agree_on_further_copies": {"margin_eV": 0.05, "on_each_member's_sign": {"agree": 5, "disagree": 3, "too_close_to_tell": 1}, "on_each_pair's_order": {"agree": 27, "disagree": 4, "too_close_to_tell": 5}}, "run_times": ["a search for a fragment's layers with the learned potential PET-MAD (82 atoms): 2,310 s on 16 vCPUs (Intel Xeon).", "anneals by molecular dynamics, and relaxations with a learned potential, and not DFT, 9 runs (61 to 78 atoms): 84 to 146 s each on one shared H100.", "relaxations with a learned potential, and not DFT, 9 runs (61 to 78 atoms): 1 to 3 s each on one shared H100.", "rev-vdW-DF2 relaxation of a slab in our DFT code, 36 runs (60 to 78 atoms): 32 to 168 s each on 16 vCPUs (AMD EPYC, Intel Xeon).", "rev-vdW-DF2 single point on a slab in our DFT code, with a search for lower electronic states, 11 runs (60 to 78 atoms): 17 to 348 s each on 16 vCPUs (AMD EPYC, Intel Xeon).", "r²SCAN+rVV10 single point on a slab in our DFT code, with a search for lower electronic states, 10 runs (60 to 78 atoms): 54 to 130 s each on 16 vCPUs (AMD EPYC, Intel Xeon).", "optB88-vdW single point on a slab in our DFT code, with a search for lower electronic states, 10 runs (60 to 78 atoms): 22 to 101 s each on 16 vCPUs (AMD EPYC, Intel Xeon).", "RPBE single point on a slab in our DFT code, with a search for lower electronic states, 10 runs (60 to 78 atoms): 16 to 56 s each on 16 vCPUs (AMD EPYC, Intel Xeon).", "rev-vdW-DF2 force constants of an adsorbate by finite differences in our DFT code, 9 runs (61 to 78 atoms): 42 to 140 s each on 16 vCPUs (AMD EPYC, Intel Xeon)."]}